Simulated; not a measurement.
{"material": "rutile TiO₂ with 6 Ge for Ti in 8 formula units, with its cations in a quasi-random order, stress-free", "wanted": "its energy against competing phases", "series": ["rutile TiO₂ with 6 M for Ti in 8 formula units, with its cations in a quasi-random order, stress-free: M changes", "rutile TiO₂ with n times 1 Ge for Ti, with its cations in a quasi-random order, stress-free: the share changes"], "method": "Plane-wave PAW DFT in VASP 6.6.1 (a patched build, r10), at 0 K and without spin, in a neutral periodic cell, Ti₂Ge₆O₁₆. It has a cutoff of 600 eV, mostly the GW potentials, a correction for Pulay stress, and 16 k-points, moved a quarter of a step off Γ. Its cations' order is the one in that cell whose pair correlations are nearest to a random alloy's. The learned potential PET-MAD searched for distortions from 34 shaken starts, and PBEsol relaxed its lowest minimum. As the cell repeats, its remaining Ti atoms form endless rows of sites under 4.7 Å apart. Each functional relaxed the atoms and the lattice itself, and went on downhill wherever a vibration at Γ was unstable, alone or with a strain, whose stiffness was taken from the learned potential. So only distortions with this cell's period were tried. Each other phase has its own search and relaxations, in a cell and on a k-mesh of its own. The α-PbO₂-type and brookite cells had no test of their vibrations in DFT. HSE06's energies are for the r²SCAN+rVV10 structures, as PBEsol's on a fine k-mesh plus the hybrid's change from it on a coarse one.", "definitions": "A formula unit is that of the undoped host, TiO₂, with its share of any added or missing atoms. Energies have no zero-point or thermal part, and no surfaces. A cell's framework is the bonds of the cations on Ti's sites, up to 1.3 times each one's mean length. The cell counts as its phase while it keeps most of the ideal framework's bonds, gains few others, and keeps roughly its shape, so it may be tilted, distorted, or rebuilt around a dopant. Coordinations are Hoppe's effective ones. Other compounds of these elements, which weren't tried, may lie lower.", "known_errors": ["Against measurements, where the first method is judged by marks that were set beforehand.", "The enthalpy from undoped rutile to anatase, brookite and α-PbO₂-type TiO₂, in r²SCAN+rVV10, PBEsol, the LDA and HSE06: 3 changes are off by 169%, 287%, 240% and 305% of their mean size (mark 50%); the sign is right in 0, 0, 0 and 0 of 3 (mark 100%). That misses.", "No energy of splitting has a check against measurements.", "Every method here puts undoped anatase, brookite and α-PbO₂-type TiO₂ below rutile, though all three are measured to lie above it.", "In four cases, finer k-meshes moved these energies by up to 1.5 meV per formula unit (6% of that difference), and HSE06's by up to 4 meV (1% of that one).", "A doped cell is one arrangement, and not an average over them. So the arrangement, and the cell's shape, can decide the sign of a change, and of a trend with the share.", "The learned potential slightly favours polar forms. Of the first 135 cells that were searched again from another seed, two ended lower, by 1 and 4 meV per formula unit. "], "a_formula_unit_could_split_into": {"rutile TiO₂": 0.25, "rutile GeO₂": 0.75}, "the anatase phase's energy over the rutile one's, in meV per formula unit": {"r²SCAN+rVV10": 186.3, "PBEsol": 110.3, "LDA": 152.8, "HSE06": 98.0, "methods_agree_on_the_sign": "yes"}, "the α-PbO₂-type phase's energy over the rutile one's, in meV per formula unit": {"r²SCAN+rVV10": 27.0, "PBEsol": 22.5, "LDA": 12.7, "HSE06": 47.4, "methods_agree_on_the_sign": "yes"}, "the brookite phase's energy over the rutile one's, in meV per formula unit": {"r²SCAN+rVV10": 121.2, "PBEsol": 88.7, "LDA": 104.8, "HSE06": 96.0, "methods_agree_on_the_sign": "yes"}, "its energy over the compounds into which it could split, in meV per formula unit": {"r²SCAN+rVV10": 72.4, "PBEsol": 68.3, "LDA": 73.9, "HSE06": 72.7, "methods_agree_on_the_sign": "yes"}, "changes": {"from": "rutile TiO₂, stress-free", "the anatase phase's energy over the rutile one's, in meV per formula unit": {"r²SCAN+rVV10": 190.6, "PBEsol": 173.1, "LDA": 187.4, "HSE06": 189.3, "methods_agree_on_the_sign": "yes"}, "the α-PbO₂-type phase's energy over the rutile one's, in meV per formula unit": {"r²SCAN+rVV10": 53.6, "PBEsol": 44.9, "LDA": 41.2, "HSE06": 53.6, "methods_agree_on_the_sign": "yes"}, "the brookite phase's energy over the rutile one's, in meV per formula unit": {"r²SCAN+rVV10": 136.9, "PBEsol": 130.0, "LDA": 136.2, "HSE06": 136.8, "methods_agree_on_the_sign": "yes"}}, "each_phase_in_r²SCAN+rVV10": {"rutile": {"space_group": "Imm2", "a_b_c_A": [4.448, 4.448, 2.903], "volume_per_formula_unit_A3": 28.71, "mean_bond_A_and_coordination": {"Ti": [1.941, 6.0], "Ge": [1.894, 6.0]}, "framework's_bonds": {"ideal": 48, "lost": 0, "new": 0}, "largest_shift_from_an_ideal_site_A": 0.06, "HSE06_gap_eV": 3.69}, "anatase": {"space_group": "C2/m", "a_b_c_A": [3.712, 3.72, 9.213], "volume_per_formula_unit_A3": 31.8, "mean_bond_A_and_coordination": {"Ti": [1.936, 6.0], "Ge": [1.89, 6.0]}, "framework's_bonds": {"ideal": 48, "lost": 0, "new": 0}, "largest_shift_from_an_ideal_site_A": 0.07, "HSE06_gap_eV": 4.61}, "α-PbO₂-type": {"space_group": "Pc", "a_b_c_A": [4.386, 5.348, 4.798], "volume_per_formula_unit_A3": 28.13, "mean_bond_A_and_coordination": {"Ge": [1.895, 5.9], "Ti": [1.933, 5.6]}, "framework's_bonds": {"ideal": 48, "lost": 0, "new": 0}, "largest_shift_from_an_ideal_site_A": 0.11, "HSE06_gap_eV": 4.56}, "brookite": {"space_group": "Pc", "a_b_c_A": [8.889, 5.317, 5.039], "volume_per_formula_unit_A3": 29.77, "mean_bond_A_and_coordination": {"Ge": [1.891, 6.0], "Ti": [1.94, 5.9]}, "framework's_bonds": {"ideal": 48, "lost": 0, "new": 0}, "largest_shift_from_an_ideal_site_A": 0.07, "HSE06_gap_eV": 4.66}, "rutile TiO₂": {"space_group": "P4_2/mnm", "a_b_c_A": [4.584, 4.584, 2.951], "volume_per_formula_unit_A3": 31.0, "mean_bond_A_and_coordination": {"Ti": [1.954, 6.0]}, "framework's_bonds": {"ideal": 48, "lost": 0, "new": 0}, "largest_shift_from_an_ideal_site_A": 0.0, "HSE06_gap_eV": 3.4}, "rutile GeO₂": {"space_group": "P4_2/mnm", "a_b_c_A": [4.404, 4.404, 2.875], "volume_per_formula_unit_A3": 27.87, "mean_bond_A_and_coordination": {"Ge": [1.887, 6.0]}, "framework's_bonds": {"ideal": 48, "lost": 0, "new": 0}, "largest_shift_from_an_ideal_site_A": 0.0, "HSE06_gap_eV": 3.77}}, "run_times": ["a search with the learned potential PET-MAD, 6 runs (24 atoms): 45 to 68 s each on 16 vCPUs (AMD EPYC).", "PBEsol relaxation in VASP, 14 runs (24 atoms): 40 to 577 s each on 16 vCPUs (AMD EPYC, Intel Xeon).", "PBEsol forces on displaced atoms in VASP, 16 runs (24 atoms): 512 to 1,238 s each on 16 vCPUs (AMD EPYC, Intel Xeon).", "r²SCAN+rVV10 relaxation in VASP, 8 runs (24 atoms): 495 to 1,492 s each on 16 vCPUs (AMD EPYC, Intel Xeon).", "PBEsol permittivity and Born charges by perturbation theory in VASP, 5 runs (24 atoms): 937 to 2,270 s each on 16 vCPUs (AMD EPYC).", "r²SCAN+rVV10 forces on displaced atoms in VASP, 11 runs (24 atoms): 427 to 924 s each on 16 vCPUs (AMD EPYC, Intel Xeon).", "r²SCAN+rVV10 forces on a crystal that slides across the grid in VASP, 10 runs (24 atoms): 154 to 767 s each on 16 vCPUs (AMD EPYC, Intel Xeon).", "r²SCAN+rVV10 relaxation under constant forces in VASP (24 atoms): 1,025 s on 16 vCPUs (Intel Xeon).", "r²SCAN+rVV10 levels on a fine mesh in VASP (24 atoms): 346 s on 16 vCPUs (AMD EPYC).", "PBEsol relaxation under constant forces in VASP (24 atoms): 374 s on 16 vCPUs (AMD EPYC).", "PBEsol levels on a fine mesh in VASP, 7 runs (24 atoms): 126 to 594 s each on 16 vCPUs (AMD EPYC, Intel Xeon).", "LDA relaxation in VASP, 6 runs (24 atoms): 86 to 877 s each on 16 vCPUs (AMD EPYC).", "LDA forces on displaced atoms in VASP, 5 runs (24 atoms): 132 to 686 s each on 16 vCPUs (AMD EPYC, Intel Xeon).", "LDA permittivity and Born charges by perturbation theory in VASP (24 atoms): 1,385 s on 16 vCPUs (AMD EPYC).", "LDA relaxation under constant forces in VASP (24 atoms): 320 s on 16 vCPUs (AMD EPYC).", "LDA levels on a fine mesh in VASP (24 atoms): 247 s on 16 vCPUs (AMD EPYC).", "HSE06 single point in VASP, 6 runs (24 atoms): 451 to 674 s each on 32 vCPUs (AMD EPYC, Intel Xeon).", "dielectric-dependent hybrid single point in VASP (24 atoms): 891 s on 32 vCPUs (AMD EPYC)."]}